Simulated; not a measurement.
{"formula": "Co2VTe6", "space_group": "C2/m", "property": "altermagnetism and spin splitting", "method": {"name": "r²SCAN+rVV10", "program": "dft", "known_error": "Its classing of a given order agreed with a second analysis for all 137 antiferromagnets in our tests, so it is as sure as the calculated order and structure."}, "notes": ["The values leave out spin–orbit coupling.", "The remaining notes are on the crystal's structure and ground state.", "r²SCAN+rVV10 can give a metal moments that are too large, or that the real one lacks, and can choose the wrong order."], "caution": "The crystal's structure or ground state is in some doubt; see the notes after the results.", "values": {"is_altermagnet": false, "largest_spin_moment_within_a_sphere_μB": 1.43}, "structure": {"cell": {"a": 13.098, "b": 3.672, "c": 10.397, "beta": 118.87}, "sites": [["Co", "4i", 0.3435, 0, 0.6812], ["V", "2a", 0, 0, 0], ["Te", "4i", 0.0048, 0, 0.2606], ["Te", "4i", 0.3099, 0, 0.4179], ["Te", "4i", 0.3286, 0, 0.9156]], "relaxed_in": "r²SCAN+rVV10", "starting_structure": "a calculated one from the Alexandria database"}, "ground_state": {"method": "r²SCAN+rVV10", "program": "dft", "energy_above_hull_meV_per_atom": 82, "magnetic_order": "antiferromagnetic"}, "notes_on_the_results": {"notes": ["In the calculated order, spins are opposed in all of the V–V pairs at 3.67 Å. The real crystal's pattern can be another.", "It isn't an altermagnet, since a translation takes one spin's atoms to the other's, which makes the two spins' bands the same at every k-point. None of the orders that were searched is one.", "The remaining notes are on the crystal's structure and ground state.", "In its magnetic order, a distortion strains the crystal by up to 1.2% and shifts atoms by up to 0.05 Å, which is averaged out in the structure that is given."]}}